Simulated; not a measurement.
{"formula": "Ca3Ga2N4", "space_group": "C2/c", "property": "electric field gradients and quadrupole couplings", "method": {"name": "r²SCAN", "program": "dft", "known_error": "In our tests on 74 crystals, 83 quadrupole couplings of various elements lay typically 10% from the measured ones, and within 25% four times in five, though small ones can be far off."}, "notes": ["The gradients are for atoms at rest. Vzz is the tensor's principal value of largest size. A coupling is the size of eQVzz/h, for the isotope's tabulated quadrupole moment Q (Stone, IAEA, INDC(NDS)-0833, 2021). A site's number counts its element's sites in the structure's order.", "The remaining notes are on the crystal's structure and ground state.", "The gap in r²SCAN is typically 20 to 30% too narrow, by our tests."], "caution": "Some of these results are doubtful; see the notes after them.", "values": {"sites": {"Ca1": {"Vzz_1e21_V_per_m2": 2.4, "asymmetry": 0.9, "isotope": "43Ca", "quadrupole_coupling_size_MHz": 2.37, "highest_NQR_line_MHz": 0.463}, "Ca2": {"Vzz_1e21_V_per_m2": 3.49, "asymmetry": 0.2, "isotope": "43Ca", "quadrupole_coupling_size_MHz": 3.44, "highest_NQR_line_MHz": 0.735}, "Ga": {"Vzz_1e21_V_per_m2": 3.38, "asymmetry": 0.48, "Vzz_axis": "at 77° to its shortest bond (to N)", "isotope": "69Ga", "quadrupole_coupling_size_MHz": 14.0, "highest_NQR_line_MHz": 7.26}, "N1": {"Vzz_1e21_V_per_m2": -2.56, "asymmetry": 0.34, "isotope": "14N", "quadrupole_coupling_size_MHz": 1.27, "highest_NQR_line_MHz": 1.06}, "N2": {"Vzz_1e21_V_per_m2": 3.78, "asymmetry": 0.44, "isotope": "14N", "quadrupole_coupling_size_MHz": 1.87, "highest_NQR_line_MHz": 1.61}}}, "structure": {"cell": {"a": 10.628, "b": 8.321, "c": 5.553, "beta": 91.19}, "sites": [["Ca", "4e", 0, 0.1016, 0.25], ["Ca", "8f", 0.1163, 0.3647, 0.5449], ["Ga", "8f", 0.203, 0.1192, 0.9054], ["N", "8f", 0.1178, 0.325, 0.0186], ["N", "8f", 0.158, 0.0812, 0.568]], "relaxed_in": "r²SCAN", "starting_structure": "a measured one from the Crystallography Open Database"}, "ground_state": {"method": "r²SCAN", "program": "dft", "energy_above_hull_meV_per_atom": 0, "magnetic_order": "none"}, "notes_on_the_results": {"notes": ["By Löwdin's projections, Ga's p orbital along the axis of Vzz holds 0.55 electrons, and the two across it 0.54 each on average. These counts move charge from anions to cations, so they compare only between sites with like neighbours, and to about 0.03 electron. So small an imbalance says little about the gradient.", "Where the asymmetry is near 1, Vzz's sign and axis say little."]}, "run_times": {"this_property": ["r²SCAN single point with electric field gradients (18 atoms, 180 k-points): 9 s on 16 vCPUs (AMD EPYC).", "r²SCAN single point (18 atoms, 180 k-points): 7 s on 16 vCPUs (AMD EPYC).", "Together these used 4.3 vCPU-minutes."]}}